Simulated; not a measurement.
{"formula": "BaPdWO6", "space_group": "P312", "property": "infrared spectrum", "method": {"name": "r²SCAN, from the harmonic vibrations at Γ and the Born charges", "program": "dft", "known_error": "In our tests of r²SCAN on 200 measured infrared and Raman lines of 41 crystals, half of the frequencies were within 1.6% and nine in ten within 7%, soft ones worst, but no intensity was compared with a measurement."}, "notes": ["By symmetry, the optical modes are 3A1, seen in Raman spectra alone; 5A2, seen in infrared spectra alone; and 8E, seen in both Raman and infrared spectra.", "Only a few kinds of bond are examined in naming a mode's motion, so it may also stretch others.", "The lines are at their harmonic, transverse frequencies. Stability away from Γ wasn't calculated. Intensities are areas, averaged over directions and for a mole of the formula as it's written. A relative one has the largest as 100, and is null where symmetry forbids the line. Brackets give the direction of the field that is absorbed. Only the main shares of the kinetic energy are given.", "The values leave out spin–orbit coupling.", "The remaining notes are on the crystal's structure and ground state.", "In our tests on compounds of Rh, Ir, Pd, Pt or Au with oxygen or a halogen, the gap in r²SCAN was typically 30 to 50% narrower than HSE06's, which may itself be too wide."], "values": {"infrared_active_lines": 13, "strongest_line_cm-1": 473, "its_intensity_km_per_mol": 5346, "total_intensity_km_per_mol": 8329, "highest_polar_longitudinal_frequency_cm-1": 687, "lines": [{"frequency_cm-1": 80, "symmetry": "A2 (∥ c)", "relative_intensity": 3, "raman_active": false, "kinetic_energy": "Ba 36%, O 35%, Pd 26%"}, {"frequency_cm-1": 88, "symmetry": "E (⊥ c)", "relative_intensity": 3, "raman_active": true, "kinetic_energy": "Ba 73%"}, {"frequency_cm-1": 140, "symmetry": "A2 (∥ c)", "relative_intensity": 0, "raman_active": false, "kinetic_energy": "W 55%, Ba 31%"}, {"frequency_cm-1": 175, "symmetry": "E (⊥ c)", "relative_intensity": 4, "raman_active": true, "kinetic_energy": "O 87%"}, {"frequency_cm-1": 231, "symmetry": "A2 (∥ c)", "relative_intensity": 0, "raman_active": false, "kinetic_energy": "O 73%, Pd 20%"}, {"frequency_cm-1": 258, "symmetry": "E (⊥ c)", "relative_intensity": 7, "raman_active": true, "kinetic_energy": "O 41%, W 39%, Pd 21%"}, {"frequency_cm-1": 297, "symmetry": "A1", "relative_intensity": null, "raman_active": true, "kinetic_energy": "O 100%"}, {"frequency_cm-1": 314, "symmetry": "E (⊥ c)", "relative_intensity": 2, "raman_active": true, "kinetic_energy": "O 75%, Pd 24%"}, {"frequency_cm-1": 473, "symmetry": "E (⊥ c)", "relative_intensity": 100, "raman_active": true, "kinetic_energy": "O 79%, Pd 19%", "motion": "stretches Pd–O"}, {"frequency_cm-1": 511, "symmetry": "A2 (∥ c)", "relative_intensity": 2, "raman_active": false, "kinetic_energy": "O 98%", "motion": "stretches W–O"}, {"frequency_cm-1": 523, "symmetry": "E (⊥ c)", "relative_intensity": 5, "raman_active": true, "kinetic_energy": "O 100%", "motion": "stretches Pd–O"}, {"frequency_cm-1": 544, "symmetry": "A2 (∥ c)", "relative_intensity": 14, "raman_active": false, "kinetic_energy": "O 74%, Pd 22%", "motion": "stretches Pd–O"}, {"frequency_cm-1": 578, "symmetry": "E (⊥ c)", "relative_intensity": 2, "raman_active": true, "kinetic_energy": "O 98%", "motion": "stretches W–O"}, {"frequency_cm-1": 591, "symmetry": "A1", "relative_intensity": null, "raman_active": true, "kinetic_energy": "O 100%", "motion": "stretches Pd–O"}, {"frequency_cm-1": 604, "symmetry": "E (⊥ c)", "relative_intensity": 13, "raman_active": true, "kinetic_energy": "O 95%", "motion": "stretches W–O"}, {"frequency_cm-1": 769, "symmetry": "A1", "relative_intensity": null, "raman_active": true, "kinetic_energy": "O 100%", "motion": "stretches W–O"}]}, "structure": {"cell": {"a": 5.256, "c": 5.719}, "sites": [["Ba", "1a", 0, 0, 0], ["Pd", "1d", "1/3", "2/3", 0.5], ["W", "1f", "2/3", "1/3", 0.5], ["O", "6l", 0.3895, 0.0112, 0.6897]], "relaxed_in": "r²SCAN", "starting_structure": "a calculated one from the Alexandria database"}, "ground_state": {"method": "r²SCAN", "program": "dft", "energy_above_hull_meV_per_atom": 79, "magnetic_order": "none"}, "notes_on_the_results": {"notes": ["The Born charges, as means over directions and each element's atoms, are 3.08 for Ba, 3.13 for Pd, 6.74 for W and −2.16 for O. A line's dipole needn't follow from the mean Born charges, since their principal values run from 2.66 to 3.91 for Ba, from 1.19 to 4.10 for Pd, from 3.49 to 8.37 for W and from −3.76 to −0.71 for O."]}, "run_times": {"this_property": ["r²SCAN DFPT Γ-point phonons, permittivity and Born charges with their ground state (9 atoms, 5×5×5 k-mesh, further k-points of its own for the field's response): 38 s on 16 vCPUs (Intel Xeon)."]}}